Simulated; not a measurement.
{"formula": "Fe2Ga2S5", "space_group": "P6_3/mmc", "property": "phonon spectrum", "method": {"name": "harmonic phonons by finite displacements in r²SCAN+rVV10", "program": "The DFT code for the forces and phonopy 4.13 for the interpolation, with our own scripts for the force constants and sums"}, "notes": ["The force constants are from frozen waves at 6 distinct wavevectors, on a superlattice that is at least 7 Å across.", "Its magnetic state has less symmetry than its space group, as has any distortion that comes with it, which can split modes, and where it makes two kinds of one named point, the softer is listed.", "The electrons are smeared by 0.15 eV, which weakens any anomaly that comes from the Fermi surface.", "The zone's boundary is listed only where a wave doubles the cell.", "The k-points can move a metal's low modes far: in our tests a denser mesh raised one by half in one metal, and made a large imaginary one real in another.", "The dispersion's lines are in the reciprocal axes of the conventional cell, and run from Γ up to the wave that doubles the primitive cell. A point with * is interpolated, which is least sure for the lowest branches, and can make a real mode imaginary. On a superlattice under 10 Å across, a low mode with * can be off by half or more, as one was in our test of HfVGe. The moments make some equivalent directions unlike. Each line is only one of those, and its indices don't say which.", "r²SCAN can invent an imaginary mode in a magnetic metal: in our test it gave a stable ferromagnet (hcp Co) a large one, in two programs.", "A negative frequency is an imaginary one.", "The remaining notes are on the crystal's structure and ground state.", "Without a U, r²SCAN+rVV10 can turn an insulating sulfide or selenide with moments into a metal, as r²SCAN did GaV₄S₈ in our tests, though most such metals had no gap in HSE06 either.", "r²SCAN+rVV10 can give a metal moments that are too large, or that the real one lacks, and can choose the wrong order."], "caution": "Some of these results are doubtful; see the notes after them.", "values": {"has_imaginary_modes": null, "most_imaginary_frequency_cm-1": null, "most_imaginary_at": null, "highest_frequency_cm-1": null, "optical_frequencies_at_gamma_cm-1": null, "frequencies_at_zone_boundary_cm-1": null, "dispersion_cm-1": null, "density_of_states": null, "mean_frequency_cm-1": null, "zero_point_energy_meV_per_atom": null, "vibrational_entropy_J_per_K_mol_atoms": null, "isochoric_heat_capacity_J_per_K_mol_atoms": null}, "structure": {"cell": {"a": 3.638, "c": 29.57}, "sites": [["Fe", "4e", 0, 0, 0.2063], ["Ga", "4f", "1/3", "2/3", 0.5881], ["S", "2c", "1/3", "2/3", 0.25], ["S", "4f", "1/3", "2/3", 0.0537], ["S", "4f", "1/3", "2/3", 0.6624]], "relaxed_in": "r²SCAN+rVV10", "starting_structure": "a calculated one from the Materials Project"}, "ground_state": {"method": "r²SCAN+rVV10", "program": "dft", "energy_above_hull_meV_per_atom": 41, "magnetic_order": "antiferromagnetic", "kind_of_order_is_decided_in_this_method": false}, "notes_on_the_results": {"notes": ["Harmonic force constants are symmetric, but those from this crystal's frozen waves depart from that by up to 0.88 eV/Å², where under 0.01 is usual. So the waves' forces are unsound, perhaps because the electrons didn't keep one state as the atoms moved, and they don't show whether the crystal would distort. None of the spectrum's numbers counts as a value.", "The imaginary modes weren't calculated again with more k-points, although too few can make one where the bands are steep.", "There are imaginary modes at 4 of the 6 wavevectors that were calculated. The lowest calculated mode is 251i cm⁻¹ at Γ. It has 64% of its kinetic energy on Fe, 23% on S and 13% on Ga. Fe moves furthest.", "The sums over the modes don't count as values, since they need every mode to be real. With every imaginary mode, which is 2.3% of all, taken as a real one of the same size, the sums over the zone give a mean frequency of 212 cm⁻¹, a zero-point energy of 39.5 meV per atom, and at 298 K an entropy of 29.2 and a heat capacity of 22.5 J/(K·mol of atoms). The lowest gap in the spectrum runs from 341 to 384 cm⁻¹.", "The forces are those of its calculated antiferromagnetic order at 0 K.", "The remaining notes are on the crystal's structure and ground state.", "The magnetic order is undecided, since the states that were compared may fill their orbitals differently.", "In its magnetic order, a distortion strains the crystal by up to 0.9% and shifts atoms by up to 0.10 Å, which is averaged out in the structure that is given."], "on_the_method": {"known_error": "This calculation's forces are unsound, so the errors that the method had in our tests don't apply to it."}}, "run_times": {"this_property": ["r²SCAN+rVV10 single point, 74 runs (spin-polarised): from 74 s (36 atoms, 100 k-points) to 34 min (72 atoms, 50 k-points) on 16 vCPUs (AMD EPYC), summing to 19 h.", "phonopy, phonon spectrum and thermal properties from given force constants (18 atoms): 3 s on 4 vCPUs (AMD EPYC).", "phonopy, phonon density of states from given force constants (18 atoms): 2 s on 4 vCPUs (AMD EPYC).", "phonopy, phonon dispersion from given force constants (18 atoms): 2 s on 4 vCPUs (AMD EPYC).", "Together these used 308 vCPU-hours."]}}